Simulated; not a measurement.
{"formula": "Zn5TeSe4", "space_group": "I-4m2", "property": "Bader charges", "method": {"name": "r²SCAN, with Bader's analysis of the density", "program": "our DFT code", "known_error": "In our tests on over 100 crystals, our DFT code's and VASP's mean charges of an element differed by 0.01 e in the median, and by about 0.3 e at most, in perchlorates, where our DFT code's match a calculation with all the electrons."}, "notes": ["Sites are numbered by element in the order of the structure's list, and are given only where an element's atoms differ by 0.05 e or more.", "A Bader charge is not an oxidation state: in a salt it's usually smaller, and in an alloy it also counts how the atoms share the space.", "Our own script averages the atoms' charges, and gives any maximum of the density on a bond between two like atoms of a non-metal or metalloid to those atoms.", "The values leave out spin–orbit coupling.", "The remaining notes are on the crystal's structure and ground state.", "The gap in r²SCAN is typically 20 to 30% too narrow, by our tests.", "With spin–orbit coupling a gap in r²SCAN is usually too narrow, so it needn't be nearer the real one than the gap without."], "values": {"mean_charges_e": {"Zn": 0.79, "Te": -0.6, "Se": -0.83}, "charges_of_unlike_sites_e": {"Zn1": 0.83, "Zn2": 0.72, "Zn3": 0.83}, "mean_basin_volumes_Å3": {"Zn": 15.1, "Te": 37.6, "Se": 31.3}}, "structure": {"cell": {"a": 4.078, "c": 28.681}, "sites": [["Zn", "2a", 0, 0, 0], ["Zn", "4e", 0, 0, 0.1937], ["Zn", "4e", 0, 0, 0.4033], ["Te", "2c", 0, 0.5, 0.25], ["Se", "4f", 0, 0.5, 0.0483], ["Se", "4f", 0, 0.5, 0.6451]], "relaxed_in": "r²SCAN", "starting_structure": "a calculated one from the Materials Project"}, "ground_state": {"method": "r²SCAN", "program": "our DFT code", "energy_above_hull_meV_per_atom": 15, "magnetic_order": "none"}, "run_times": {"this_property": ["Our DFT code, r²SCAN single point with Bader charges (10 atoms, 243 k-points): 18 s on 4 vCPUs (AMD EPYC)."]}}